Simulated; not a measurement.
{"formula": "Sr2VMoO6", "space_group": "Cmme", "property": "relaxed structure and formation energy", "method": {"name": "r²SCAN+U (U = 1 eV on V and 2.7 eV on Mo)", "program": "our DFT code", "known_error": "On oxides and halides with a U in our tests, it missed measured formation enthalpies by 0.03 eV per atom and volumes by 1% on average. Its competing phases and elements may have used any of our builds. Put on one zero, their energies agreed within 0.13 meV per atom in nine of ten, but about one magnetic run in fifty ended in another state."}, "notes": ["A learned potential took the relaxation's first steps, and DFT finished it. No distortion of lower symmetry was looked for, except any that an order of spins or orbitals brings, so the crystal may be unstable against one.", "The hull is built from a list of measured and predicted phases of these elements, in the same method. Most of those were relaxed by a learned potential and then loosely by DFT, which in a few left the potential's cell as it was.", "The energies of the metals with a U, and of O₂, F₂ and Cl₂, each have a shift that is fitted to measured formation enthalpies.", "A label such as O1 counts that element's sites, in the structure's order.", "The formation energy is relative to fcc Sr (ferromagnetic in r²SCAN, unlike the real metal; the moments lower that metal by about 8 meV per Sr atom), V's fitted energy, Mo's fitted energy and O₂'s fitted energy.", "In r²SCAN+U, our DFT code puts Mo₂O₃, of which our lists have no measured sample, 0.2 eV per Mo below a mixture of Mo and MoO₂, with the metal at its fitted energy. VASP, whose U acts on other orbitals, puts it 0.1 eV above. So the energy of a reaction in which trivalent Mo changes its valence is unsure by a few tenths of an eV per Mo, which can bear on the energy above the hull. The U also works against Mo–Mo bonds, and removes the pairs of MoO₂'s measured structure.", "Its gap is called direct or indirect in the zone of the magnetic cell, which is twice as large as the crystal's primitive cell and folds its bands.", "The gap in r²SCAN+U may be too narrow, but a U on Mo or W can also open a gap in a crystal that is really a metal.", "r²SCAN+U can choose the wrong magnetic order, or give one to a crystal that really has none.", "A U can give moments to a compound with one d electron that really has none, as it does the metal SrVO₃, and VO₂, whose ions really pair.", "With a U, an order of the d orbitals can distort a crystal far more than it really does."], "caution": "Some of these results are doubtful; see the notes after them.", "values": {"formation_energy_eV_per_atom": -2.788, "energy_above_hull_meV_per_atom": 19, "band_gap_eV": 0.35, "gap_is_direct": false, "least_direct_gap_eV": 0.67, "density_g_per_cm3": 5.7, "volume_Å3_per_atom": 12.17, "magnetic_order": "antiferromagnetic", "kind_of_order_is_decided_in_this_method": true, "net_moment_μB_per_formula_unit": 0.0, "dimensions_of_bonding": 3, "is_polar": false, "nearest_neighbours_Å": {"V–O": 1.88, "Mo–O": 1.97, "Sr–O": 2.56}, "neighbours": {"Sr": "12 O at 2.56 to 3.07 Å [SrO₁₂ cuboctahedron]", "V": "6 O (2 at 1.88, 2 at 1.97 and 2 at 1.99 Å) [VO₆ octahedron]", "Mo": "6 O (2 at 1.97, 2 at 2.00 and 2 at 2.04 Å) [MoO₆ octahedron]", "O1 and O4": "2 V at 1.97 to 1.99 Å (171 to 180° apart) and 4 Sr at 2.56 to 2.78 Å", "O2": "2 Mo at 1.97 Å (180° apart) and 4 Sr at 2.88 Å", "O3": "2 Mo at 2.00 Å (165° apart) and 4 Sr (2 at 2.70 and 2 at 3.07 Å)", "O5": "1 V at 1.88 Å, 1 Mo at 2.04 Å (V–O–Mo 169°) and 4 Sr (2 at 2.67 and 2 at 2.93 Å)"}, "shortest_distances_of_other_pairs_Å": {"Sr–V": 3.32, "Sr–Mo": 3.49, "Sr–Sr": 3.6, "V–Mo": 3.89, "V–V": 3.94, "Mo–Mo": 3.94}, "lowest_mixture_of_other_formulas": [{"formula": "Sr3V2O8", "space_group": "R-3m", "share_of_atoms": 0.65, "formation_energy_eV_per_atom": -3.057, "structure_is_from": "the Materials Project"}, {"formula": "SrMoO3", "space_group": "P-1", "share_of_atoms": 0.25, "formation_energy_eV_per_atom": -2.637, "structure_is_from": "the Materials Project"}, {"formula": "Mo2O3", "space_group": "R-3c", "share_of_atoms": 0.083, "formation_energy_eV_per_atom": -1.926, "structure_is_from": "OQMD"}, {"formula": "Mo", "share_of_atoms": 0.017}], "energy_above_that_mixture_meV_per_atom": 19}, "structure": {"cell": {"a": 7.884, "b": 7.928, "c": 7.79}, "sites": [["Sr", "8n", 0.2499, 0.25, 0.2309], ["V", "4c", 0, 0, 0], ["Mo", "4d", 0, 0, 0.5], ["O", "4a", 0.25, 0, 0], ["O", "4b", 0.25, 0, 0.5], ["O", "4g", 0, 0.25, 0.5328], ["O", "4g", 0, 0.25, 0.9793], ["O", "8m", 0, 0.0237, 0.2395]], "relaxed_in": "r²SCAN+U (U = 1 eV on V and 2.7 eV on Mo)", "before_relaxation": {"source": "a calculated one from the Materials Project", "space_group": "Pmna", "cell": {"a": 5.673, "b": 7.915, "c": 5.706}, "sites": [["Sr", "4h", 0, 0.2305, 0.497], ["V", "2a", 0, 0, 0], ["Mo", "2d", 0, 0.5, 0], ["O", "4g", 0.25, 0.0216, 0.25], ["O", "4g", 0.25, 0.4645, 0.25], ["O", "4h", 0, 0.2382, 0.9524]]}}, "notes_on_the_results": {"notes": ["The crystal's relaxation began in space group Pmna with 20 atoms in the primitive cell, and didn't keep that symmetry.", "Through its 12 O, Sr shares faces with 6 Sr, 4 V and 4 Mo, and corners with 12 Sr. Through its 6 O, V shares faces with 8 Sr, and corners with 4 V (V–O–V 171 to 180°) and 2 Mo. Through its 6 O, Mo shares faces with 8 Sr, and corners with 2 V and 4 Mo (Mo–O–Mo 165 to 180°).", "Another structure of this formula, one built by analogy with a form of Sr₂MnMoO₆, in space group I4/m, lies 12 meV per atom below the crystal. That structure has a formation energy of −2.799 eV per atom and 12.2 Å³ per atom, and is listed with 10 atoms in its primitive cell. On its own mesh of k-points, that structure's gap is 0.7 eV in r²SCAN+U (a full calculation may find another magnetic order, and a gap that differs by about 1 eV).", "The lowest calculated mixture of competing phases rests on the fitted energy of Mo, with which that metal's compounds are usually off by 0.1 eV for each of its atoms, and seldom by over 0.3. Alloys and other metal-rich compounds of Mo are left out in r²SCAN+U, and one of them might lower the mixture.", "Occupations of the d shells' natural orbitals, out of 1 for each spin, with U = 2.7 eV on Mo and 1 eV on V: V, majority 0.98, 0.33, 0.30, 0.29, 0.27 and minority 0.29, 0.27, 0.19, 0.17, 0.14; Mo, majority 0.93, 0.87, 0.43, 0.35, 0.34 and minority 0.33, 0.32, 0.25, 0.22, 0.19.", "The electrons with a U may settle in several states, and this is the lowest that a search found in this cell. The orbitals with a U have less symmetry than the starting structure, and the atoms were free to follow."]}, "run_times": {"relaxation_and_ground_state": ["The learned potential PET-OMat, first guess at the structure, which DFT may not use (20 atoms): 12 s on 4 vCPUs (AMD EPYC).", "Our DFT code, r²SCAN+U single point, 16 runs (20 atoms): from 16 s (72 k-points, light settings) to 44 s (36 k-points, spin-polarised) on 4 vCPUs (AMD EPYC), summing to 7.9 min.", "Our DFT code, r²SCAN+U single point, 25 runs (spin-polarised): from 11 s (40 atoms, 16 k-points, light settings) to 41 s (40 atoms, 36 k-points, light settings) on 16 vCPUs (AMD EPYC), summing to 10 min.", "Our DFT code, r²SCAN+U search for the lowest filling of the orbitals, 3 runs (spin-polarised, light settings): from 36 s (40 atoms, 8 k-points) to 8.8 min (20 atoms, 12 k-points) on 4 vCPUs (AMD EPYC), summing to 16 min.", "Our DFT code, r²SCAN+U relaxation, 8 runs (spin-polarised): from 19 s (20 atoms, 72 k-points, 6 steps) to 63 s (40 atoms, 96 k-points, 4 steps) on 16 vCPUs (AMD EPYC), summing to 6.4 min.", "Our DFT code, r²SCAN+U single point with band energies, 2 runs (40 atoms, 96 k-points, spin-polarised): 46 s (bands at 16 k-points) and 1.8 min (bands at 115 k-points) on 16 vCPUs (AMD EPYC).", "Together these used 6.7 vCPU-hours."]}}